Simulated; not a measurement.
{"formula": "NbCo4Ga", "space_group": "F-43m", "property": "magnetic ground state among collinear orders", "method": {"name": "r²SCAN", "program": "dft", "known_error": "On metals of V to Ni other than oxides and halides in our tests, it told rightly whether a magnet has a net moment or is an antiferromagnet in 82 of 96, made strong magnets' net moments 14% too large on average, and gave moments to 13 of 22 that have no magnetic order. Its competing phases and elements may have used any of our builds. Put on one zero, their energies agreed within 0.13 meV per atom in nine of ten, but about one magnetic run in fifty ended in another state."}, "notes": ["The moments are spins alone, and a site's is that within a sphere whose radius is about 0.4 of its atom's shortest bond.", "Moments that are too large can reverse the polarisation's sign, as they do in iron.", "r²SCAN puts the magnetic metals Cr, Fe and Co too low in energy beside many of their compounds, so one that has been made can seem unstable, most of all where that element is among its competing phases.", "In our tests r²SCAN made most magnetic metals' net moments too large, a few by over half. A weak moment can be several times too large, and even a large one may not be real."], "caution": "Some of these results are doubtful; see the notes after them.", "values": {"magnetic_order": "ferromagnetic", "kind_of_order_is_decided_in_this_method": true, "net_moment_μB_per_formula_unit": 6.03, "magnetisation_T": 0.94, "site_moments_μB": {"Nb": -0.44, "Co": 1.73, "Ga": 0.04}, "spin_polarisation_at_fermi_level_percent": -82, "list_of_orders": [{"order": "parallel spins", "energy_meV_per_magnetic_atom": 0}, {"order": "spins opposed in 1/4 of the Co–Co pairs at 2.37 Å and half at 4.10 Å", "energy_meV_per_magnetic_atom": 32}, {"order": "spins opposed in 1/3 of the Co–Co pairs at 2.37 Å and 2/3 at 4.10 Å", "energy_meV_per_magnetic_atom": 90}, {"order": "spins opposed in 2/3 of the Co–Co pairs at 2.37 Å and 2/3 at 4.10 Å (1.1 μB on Co)", "energy_meV_per_magnetic_atom": 136}]}, "structure": {"cell": {"a": 6.693}, "sites": [["Nb", "4a", 0, 0, 0], ["Co", "16e", 0.6251, 0.6251, 0.6251], ["Ga", "4c", 0.25, 0.25, 0.25]], "relaxed_in": "r²SCAN", "starting_structure": "a calculated one from the Alexandria database"}, "ground_state": {"method": "r²SCAN", "program": "dft", "energy_above_hull_meV_per_atom": 166}, "notes_on_the_results": {"notes": ["By their coarse meshes of k-points, the list's energies can be several meV off.", "The polarisation is averaged over about 0.1 eV, and is negative since it favours the minority spin.", "The opposed moments on Nb are too small to count in the order's name, and over 0.5 μB they would make it ferrimagnetic.", "This is the lowest state found from nine collinear starts. The list's distances and energies, per Co, are from rougher runs with fewer k-points, on the structure relaxed from parallel spins. With the two compared states relaxed and with the full k-points, the best other state lies 16.9 meV per Co higher. The list leaves out further states, from +68 up.", "The best other state, which lay at +32 meV per Co in the rougher runs, has relaxed into a structure that differs from the ground state's by a strain of up to 2.2% and shifts of up to 0.05 Å. A start with parallel spins that is relaxed from there reaches no clearly lower form."]}}